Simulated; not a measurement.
{"formula": "ScAg8Al4", "space_group": "I4/mmm", "property": "electric field gradients and quadrupole couplings", "method": {"name": "r²SCAN", "program": "dft", "known_error": "In our tests on 74 crystals, 83 quadrupole couplings of various elements lay typically 10% from the measured ones, and within 25% four times in five, though small ones can be far off."}, "notes": ["The gradients are for atoms at rest. Vzz is the tensor's principal value of largest size. A coupling is the size of eQVzz/h, for the isotope's tabulated quadrupole moment Q (Stone, IAEA, INDC(NDS)-0833, 2021). A site's number counts its element's sites in the structure's order."], "caution": "Some of these results are doubtful; see the notes after them.", "values": {"sites": {"Sc": {"Vzz_1e21_V_per_m2": 0.64, "asymmetry": 0.0, "isotope": "45Sc", "quadrupole_coupling_size_MHz": 3.39, "highest_NQR_line_MHz": 0.726}, "Ag1": {"Vzz_1e21_V_per_m2": 2.15, "asymmetry": 0.95}, "Ag2": {"Vzz_1e21_V_per_m2": -2.64, "asymmetry": 0.31}, "Al": {"Vzz_1e21_V_per_m2": -0.82, "asymmetry": 0.38, "Vzz_axis": "at 32° to its shortest bond (to Ag)", "isotope": "27Al", "quadrupole_coupling_size_MHz": 2.92, "highest_NQR_line_MHz": 0.852}}}, "structure": {"cell": {"a": 9.147, "c": 5.344}, "sites": [["Sc", "2a", 0, 0, 0], ["Ag", "8i", 0.3403, 0, 0], ["Ag", "8j", 0.2842, 0.5, 0], ["Al", "8f", 0.25, 0.25, 0.25]], "relaxed_in": "r²SCAN", "starting_structure": "a calculated one from the Alexandria database"}, "ground_state": {"method": "r²SCAN", "program": "dft", "energy_above_hull_meV_per_atom": 27, "magnetic_order": "none"}, "notes_on_the_results": {"notes": ["By Löwdin's projections, Al's p orbital along the axis of Vzz holds 0.95 electrons, and the two across it 0.96 each on average. These counts move charge from anions to cations, so they compare only between sites with like neighbours, and to about 0.03 electron. In our tests an imbalance of under 0.2 electron followed the gradient poorly.", "At Sc, Ag1 and Ag2, a coarser mesh of k-points may change the gradient by up to a quarter, or by 0.04 × 10²¹ V/m² where it is small.", "Where the asymmetry is near 1, Vzz's sign and axis say little."]}, "run_times": {"this_property": ["r²SCAN single point with electric field gradients (13 atoms, 864 k-points): 9 s on 16 vCPUs (AMD EPYC).", "r²SCAN single point with electric field gradients (13 atoms, 384 k-points): 19 s on 4 vCPUs (AMD EPYC).", "r²SCAN single point (13 atoms, 384 k-points): 32 s on 4 vCPUs (AMD EPYC).", "Together these used 5.8 vCPU-minutes."]}}